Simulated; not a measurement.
{"formula": "HfRh3B", "space_group": "Pm-3m", "property": "Bader charges", "method": {"name": "r²SCAN, with Bader's analysis of the density", "program": "our DFT code", "known_error": "In our tests on over 100 crystals, our DFT code's and VASP's mean charges of an element differed by 0.01 e in the median, and by about 0.3 e at most, in perchlorates, where our DFT code's match a calculation with all the electrons."}, "notes": ["A Bader charge is not an oxidation state: in a salt it's usually smaller, and in an alloy it also counts how the atoms share the space.", "Our own script averages the atoms' charges, and gives any maximum of the density on a bond between two like atoms of a non-metal or metalloid to those atoms.", "Electrons between the atoms, as in an electride, count as an atom's unless the density has a maximum there.", "The values leave out spin–orbit coupling."], "caution": "The crystal's structure or ground state is in some doubt; see the notes after the results.", "values": {"mean_charges_e": {"Hf": 1.9, "Rh": -0.64, "B": 0.04}, "mean_basin_volumes_Å3": {"Hf": 13.0, "Rh": 16.6, "B": 5.9}}, "structure": {"cell": {"a": 4.096}, "sites": [["Hf", "1a", 0, 0, 0], ["Rh", "3c", 0, 0.5, 0.5], ["B", "1b", 0.5, 0.5, 0.5]], "relaxed_in": "r²SCAN", "starting_structure": "a calculated one from the Materials Project"}, "ground_state": {"method": "r²SCAN", "program": "our DFT code", "energy_above_hull_meV_per_atom": 43, "magnetic_order": "none"}, "notes_on_the_results": {"notes": ["The remaining notes are on the crystal's structure and ground state.", "The ground state's bands, in r²SCAN, touch or overlap only slightly, and that functional can close a real gap."]}, "run_times": {"this_property": ["Our DFT code, r²SCAN single point with Bader charges (5 atoms, 1,372 k-points): 16 s on 4 vCPUs (Intel Xeon)."]}}